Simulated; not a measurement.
{"formula": "Na3Ca3GaP4", "space_group": "P6_3mc", "property": "relaxed structure and formation energy", "method": {"name": "r²SCAN", "program": "dft", "known_error": "On compounds other than oxides and halides in our tests, it missed measured formation enthalpies by 0.06 eV per atom and volumes by 1.6% on average. Its competing phases and elements may have used any of our builds. Put on one zero, their energies agreed within 0.13 meV per atom in nine of ten, but about one magnetic run in fifty ended in another state."}, "notes": ["A learned potential took the relaxation's first steps, and DFT finished it. No distortion of lower symmetry was looked for, except any that an order of spins or orbitals brings, so the crystal may be unstable against one.", "The hull is built from a list of measured and predicted phases of these elements, in the same method. Most of those were relaxed by a learned potential and then loosely by DFT, which in a few left the potential's cell as it was.", "A label such as P1 counts that element's sites, in the structure's order.", "Our list of phases has no other structure of this formula, so none was compared.", "The gap in r²SCAN is typically 20 to 30% too narrow, by our tests."], "values": {"formation_energy_eV_per_atom": -0.973, "energy_above_hull_meV_per_atom": 0, "cohesive_energy_eV_per_atom": 3.32, "band_gap_eV": 1.14, "gap_is_direct": true, "least_direct_gap_eV": 1.14, "density_g_per_cm3": 2.5, "volume_Å3_per_atom": 23.12, "magnetic_order": "none", "dimensions_of_bonding": 3, "is_polar": true, "nearest_neighbours_Å": {"Ga–P": 2.37, "Na–P": 2.79, "Ca–P": 2.96}, "neighbours": {"Na": "4 P (2 at 2.79, 1 at 2.94 and 1 at 3.14 Å) [NaP₄, with angles of 80, 101, 108 and 140°]", "Ca": "6 P (3 at 2.96, 2 at 3.16 and 1 at 3.42 Å), 1 Ga at 3.14 Å and 2 Na at 3.31 Å [CaP₆ octahedron, uneven bonds, angles 73 to 99°]", "Ga": "4 P (3 at 2.37 and 1 at 2.45 Å) [GaP₄ tetrahedron]", "P1": "1 Ga at 2.45 Å, 6 Ca (3 at 2.96 and 3 at 3.42 Å) and 3 Na at 3.14 Å", "P2": "1 Ga at 2.37 Å, 3 Na (2 at 2.79 and 1 at 2.94 Å) and 4 Ca (2 at 2.96 and 2 at 3.16 Å)"}, "shortest_distances_of_other_pairs_Å": {"Ca–Ca": 3.59, "Na–Ga": 3.74, "Na–Na": 3.75}, "lowest_mixture_of_other_formulas": [{"formula": "Ca3GaP3", "space_group": "Pnma", "share_of_atoms": 0.424, "formation_energy_eV_per_atom": -1.196, "structure_is_by_analogy": true}, {"formula": "Na6GaP3", "space_group": "P1", "share_of_atoms": 0.303, "formation_energy_eV_per_atom": -0.539, "structure_is_from": "the Materials Project"}, {"formula": "NaCaP", "space_group": "F-43m", "share_of_atoms": 0.273, "formation_energy_eV_per_atom": -0.996, "structure_is_by_analogy": true}], "energy_above_that_mixture_meV_per_atom": -30}, "measured": ["Measured at 200 K: a = 9.174 Å and c = 7.035 Å (Wang et al., Journal of Solid State Chemistry, 2017; COD 1560547). The relaxed volume is 0.8% smaller. In the measured cell, the relaxed fractional coordinates put every atom within 0.02 Å of its measured place.", "Measured on Na3Ca3GaP4 (phase not stated): density 2.48 g/cm³ (200 K, hexagonal, X-ray density).", "Measured: volume 23.31 Å³/atom (200 K, diffraction)."], "structure": {"cell": {"a": 9.15, "c": 7.017}, "sites": [["Na", "6c", 0.1364, 0.8636, 0], ["Ca", "6c", 0.4757, 0.5243, 0.3272], ["Ga", "2b", "1/3", "2/3", 0.7064], ["P", "2b", "1/3", "2/3", 0.0551], ["P", "6c", 0.1913, 0.8087, 0.5998]], "relaxed_in": "r²SCAN", "before_relaxation": {"source": "a measured one from the Crystallography Open Database", "space_group": "P6_3mc", "cell": {"a": 9.174, "c": 7.035}, "sites": [["Na", "6c", 0.1354, 0.8646, 0], ["Ca", "6c", 0.4756, 0.5244, 0.3267], ["Ga", "2b", "1/3", "2/3", 0.7072], ["P", "2b", "1/3", "2/3", 0.0545], ["P", "6c", 0.1912, 0.8088, 0.6002]]}}, "notes_on_the_results": {"notes": ["Through its 4 P, Na shares faces with 2 Ca, edges with 2 Ca and 1 Ga, and corners with 8 Na (Na–P–Na 84 to 119°), 8 Ca and 2 Ga. Through its 6 P, Ca shares faces with 2 Na, 2 Ca and 1 Ga, edges with 2 Na, 4 Ca and 1 Ga, and corners with 8 Na, 8 Ca (Ca–P–Ca 130 to 142°) and 1 Ga. Through its 4 P, Ga shares faces with 3 Ca, edges with 3 Na and 3 Ca, and corners with 6 Na and 3 Ca.", "The formation energy is relative to bcc Na, fcc Ca, α-Ga and black P (measured enthalpies usually start from red P or else from white P, which lies higher).", "The relaxed crystal is itself among the listed phases, and the Materials Project or the COD lists a sample in its space group.", "No moments survive from a start with parallel spins.", "The band gap is direct, at Γ."]}, "run_times": {"relaxation_and_ground_state": ["r²SCAN single point, 2 runs (22 atoms): 41 s (96 k-points) and 44 s (36 k-points, spin-polarised) on 4 vCPUs (AMD EPYC).", "r²SCAN relaxation (22 atoms, 36 k-points, 5 steps): 12 s on 16 vCPUs (AMD EPYC).", "r²SCAN single point with band energies (22 atoms, 36 k-points, bands at 40 k-points): 23 s on 16 vCPUs (AMD EPYC).", "r²SCAN single point with band energies (22 atoms, 36 k-points, bands at 3 k-points): 21 s on 4 vCPUs (AMD EPYC).", "Together these used 16 vCPU-minutes."]}}